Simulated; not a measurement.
{"film": "amorphous In–Ga oxide (In:Ga = 1:1)", "defect": "one added H", "method": "Plane-wave PAW DFT in VASP 6.6.1, with the potentials In_d, Ga_d_GW, Zn, O and H, at 450 eV, in a periodic amorphous cell of about 72 metal atoms, made self-consistent at the one k-point (¼, ¼, ¼). Each run begins with a rough one in PBEsol, which in a charged cell gives a BRMIX warning, as it starts from neutral atoms. Every run is a single point at a structure that r²SCAN relaxed in our DFT code, in a cell that a learned potential had quenched. A defect's structure is a minimum from a search about one site. It needn't be the lowest there, nor its charge the stable one. The cell has one defect for about 100 O, and a uniform background cancels any charge. Its O are matched to the perfect film's by the least movement, which also names any vacant site, and a distance from the defect is from the nearest of that site and its H. r²SCAN and LAK are meta-GGAs, and HSE06 is a screened hybrid. A quadrupole coupling, as NMR sees it, is C_Q = eQV_zz/h, where V_zz is the largest principal value in size of the electric field gradient at the nucleus, with the atoms at rest and no spin. η is that tensor's asymmetry, from 0 to 1, and near 1 the sign of C_Q means little. Q is 2.85783 for ²H, −25.58 for ¹⁷O, 772 for ¹¹⁵In, 107 for ⁷¹Ga and 122 for ⁶⁷Zn, in mb (Pyykkö, Mol. Phys. 116, 1328, 2018), the last good to 8%. The cores are frozen, so their polarisation is left out. The atoms described are any H, any hydroxyl's O, the nearest metal to any H on metal and, where electrons are trapped, the nearby metal or pair of metals whose spheres gain most s electrons in r²SCAN. Beside an H, those must also match the metals that hold the electrons in our DFT code. If that leaves no O or no metal, the most changed one is added, which is that within 4 Å whose 1s level the defect moves most, up or down. In, Ga and Zn count as bonded to O within 2.65, 2.35 and 2.5 Å, and to H within 2.45, 2.2 and 2.25, and H to O within 1.3.", "film's_making": "The film is modelled by 8 cubic, periodic and stoichiometric cells of 180 atoms, with no surface and no hydrogen of their own. A learned potential cooled each from a melt, at 10 K/ps from 1,900 to 700 K, at no pressure. r²SCAN relaxed the cells to zero pressure, though a cube keeps a shear stress of about 1 GPa, and aged them: it put a vacancy (neutral, and +2) or a proton at each O, or a hydride beside each metal atom, relaxed, undid that and relaxed again, and kept any form that was over 0.04 eV lower with no O–O or metal–metal bond. A wider search can still find lower ones. A sputtered or ALD film isn't made so, and its structure may differ.", "known_errors": "Against PySCF's r²SCAN with all electrons in 11 small molecules, the gradients at In, Ga and Zn were on average 10 to 12% too small with the usual potentials, and 2 to 4% with semicore ones, which free the next s and p shells. With either they were about 4% too small at O, and 3% too large at H. In four cells of amorphous InGaZnO₄, semicore potentials raised In's by 10%, Ga's by 9% and Zn's by 4%. No value here is corrected for that. In five defects' cells with the usual potentials, a cutoff of 600 eV or four k-points moved an element's in r²SCAN by under 1% on average. No larger cell was tried, and no second code has repeated a film.", "lab_check": "Against seven measured couplings of Zn, Ga and O in crystalline oxides and hydroxides, r²SCAN's median miss was 20%, which misses our bar of 15%, LAK's 20% and HSE06's 18%. r²SCAN's were 20 to 26% too small at three Ga, 43% at the one Zn, and up to 17% too large at three O. With semicore potentials, which we tried afterwards, its median miss was 18%. We found none at In or H, or in a film.", "series": "Quadrupole couplings: added H atoms in amorphous In–Ga oxide (In:Ga = 1:1)", "cell": {"name": "cell 4, site 131", "atoms_with_no_defect": "In36 Ga36 O108", "side_Å": 13.31, "film's_density_g/cm³": 6.02}, "charge": "+1", "hydrogen_is": "a hydroxyl", "atoms_within_4_Å_of_the_defect_or_described_below,_by_their_numbers_in_this_cell,_xyz_in_Å": "H 180: 0.00 0.00 0.00; O 151: -0.62 -0.35 0.67; O 149: 1.25 0.52 -1.32; O 161: -1.46 -0.13 -2.21; In 9: -2.25 -1.27 -0.64; In 7: 0.90 -1.46 2.04; O 131: 2.34 -0.07 1.42; Ga 51: 2.57 0.99 -0.06; In 27: -0.30 1.71 -2.16; In 16: -1.99 1.04 1.80; O 140: -0.40 2.43 2.22; O 135: -0.43 3.23 -0.64; O 148: -0.19 -2.78 -1.86; Ga 62: 2.09 -0.53 -2.60; O 141: 1.01 -3.19 0.80; Ga 46: 0.63 3.26 0.91; O 144: -2.85 2.06 0.14; O 114: 2.54 -1.99 -1.55; O 127: 2.27 2.75 0.35; O 86: -3.47 -0.41 0.84; Ga 47: 1.34 -3.27 -0.97; O 146: -2.15 -3.16 0.26; O 130: -0.76 -2.36 2.96; O 75: -1.30 0.30 3.68", "about_this_form": ["The film doesn't go back once this defect is undone, so its changes include a lasting rearrangement."], "nuclei": [{"nucleus": "²H of atom 180", "is": "a hydroxyl's H", "neighbours_(and_how_many_O_each_metal_has)": "nearest O at 0.980 and 1.89 Å; its O has In at 2.26 Å (6 O), In at 2.28 Å (5 O), In at 2.33 Å (6 O)", "C_Q_MHz": {"r²SCAN": 0.251, "LAK": 0.25, "HSE06": 0.252}, "η": {"r²SCAN": 0.04, "LAK": 0.04, "HSE06": 0.04}}, {"nucleus": "¹⁷O of atom 151", "is": "a hydroxyl's O", "neighbours_(and_how_many_O_each_metal_has)": "In at 2.26 Å (6 O), In at 2.28 Å (5 O), In at 2.33 Å (6 O); H at 0.980 Å", "from_the_defect_Å": 0.98, "in_the_perfect_film": "In at 2.06 Å (5 O), In at 2.08 Å (6 O), In at 2.14 Å (6 O)", "moved_from_there_Å": 0.33, "in_the_perfect_film_in_r²SCAN": {"C_Q_MHz": 4.04, "η": 0.07}, "C_Q_MHz": {"r²SCAN": -5.3, "LAK": -5.57, "HSE06": -5.31}, "η": {"r²SCAN": 0.27, "LAK": 0.23, "HSE06": 0.3}}, {"nucleus": "¹¹⁵In of atom 9", "is": "the most changed metal within 4 Å", "neighbours": "O at 2.09, 2.10, 2.11, 2.28 and 2.36 Å; nearest metal Ga at 2.81 Å", "from_the_defect_Å": 2.66, "in_the_perfect_film": "O at 2.06, 2.09, 2.11, 2.19 and 2.37 Å; nearest metal Ga at 2.89 Å", "moved_from_there_Å": 0.65, "in_the_perfect_film_in_r²SCAN": {"C_Q_MHz": 203, "η": 0.7}, "C_Q_MHz": {"r²SCAN": 289, "LAK": 286, "HSE06": 306}, "η": {"r²SCAN": 0.8, "LAK": 0.81, "HSE06": 0.79}}], "other_atoms_within_4_Å": {"columns": "the atom (and its neighbours), its distance from the defect in Å, C_Q in MHz in the perfect film in r²SCAN, the same here in r²SCAN, LAK and HSE06, and η here in r²SCAN", "rows": ["O 149 (InGa2) 1.89 5.72 4.72 4.39 4.91 0.35", "O 161 (In3Ga) 2.65 2.12 -2.13 -1.99 -2.27 0.72", "In 7 (6 O) 2.66 -179 -220 -220 -234 0.83", "O 131 (In2Ga) 2.73 4.92 5.11 4.67 5.39 0.49", "Ga 51 (4 O) 2.75 12.8 14.8 14.9 15.4 0.46", "In 27 (5 O) 2.78 182 201 197 210 0.51", "In 16 (6 O) 2.88 -162 -176 -175 -187 0.31", "O 140 (In3Ga, was In2Ga) 3.32 2.75 -1.99 -1.87 -2.07 0.54", "O 135 (InGa2) 3.32 4.19 4.48 4.13 4.70 0.42", "O 148 (InGa2, was In2Ga2) 3.35 3.08 4.10 3.79 4.31 0.88", "Ga 62 (4 O) 3.38 24.7 26.3 26.2 27.0 0.18", "O 141 (In2Ga) 3.44 4.74 4.85 4.55 5.09 0.70", "Ga 46 (4 O) 3.44 -19.0 -19.7 -19.7 -20.8 0.29", "O 144 (In2Ga) 3.51 5.51 5.39 4.99 5.64 0.13", "O 114 (InGa2) 3.58 5.44 5.36 4.94 5.62 0.30", "O 127 (Ga3) 3.58 6.26 6.02 5.62 6.22 0.58", "O 86 (In3Ga) 3.60 -2.23 2.22 2.06 2.34 0.61", "Ga 47 (4 O) 3.67 -14.0 -12.0 -12.0 -12.5 0.47", "O 146 (InGa2) 3.83 4.89 5.00 4.67 5.18 0.42", "O 130 (In2Ga) 3.86 4.50 4.84 4.46 5.14 0.77", "O 75 (In2Ga, was In2Ga2) 3.91 -3.35 4.92 4.66 5.10 0.44"]}, "run_times": ["r²SCAN ground state, with core levels and field gradients, in VASP, 2 runs (180 to 181 atoms): 764 to 800 s each on 16 vCPUs (AMD EPYC, Intel Xeon).", "LAK ground state, with core levels and field gradients, in VASP (181 atoms): 729 s on 16 vCPUs (Intel Xeon).", "HSE06 ground state, with core levels and field gradients, in VASP (181 atoms): 3,042 s on 16 vCPUs (AMD EPYC)."]}